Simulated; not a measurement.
{"property": "binding of a point defect to a dislocation", "host": "AlSb", "host_structure": "zinc-blende", "dislocation": "90° Shockley partial", "burgers_vector": "1/6⟨112⟩, 2.52 Å long", "line": "⟨110⟩", "glide_plane": "{111}", "core": "Sb core", "form": "glide set, with the double-period reconstruction", "defect": "Sn in place of Al", "series": ["Substitutes for Al, and its vacancy, at the 90° Shockley partial (Sb core; double period) in AlSb, by defect", "Sn in place of Al at the dislocations of AlSb, by dislocation"], "definition": "The defect's energy in the perfect crystal less that at its best place found at the core, each over the same cell without it, so that a positive value means attraction. The defect is defined by the atoms added and removed, and may take any shape. The main value has the Fermi level 40% of the way up each method's own gap, which is about as near to the middle as the clean cores stay neutral in both r²SCAN and HSE06, and on each side the charge that HSE06 makes stable there, among those found. The cores' own bands keep their filling.", "cell": "A periodic cell of 576 atoms, 17.5 Å long along the line, has two straight dislocations of opposite sign, joined by a ribbon of intrinsic stacking fault. Each lies 21 Å from the nearest other, and the cell was strained to cancel its mean stress, except along the line. The two cores are chemically unlike, and can carry opposite charges, which shifts each one's electrostatic potential. One dislocation takes the defect.", "method": "Plane-wave PAW DFT in our DFT code, at 0 K, with no vibrations or spin–orbit coupling. Every run has a cutoff of 330 eV (the middle of its fade, and below the program's default for many elements), with our DFT code's larger frozen core for Sb, and Gaussian smearing of 0.01 eV. r²SCAN relaxed the structures, at its own lattice. The values in HSE06 and a dielectric-dependent r²SCAN hybrid (9.7% exact exchange, which is 1/ε∞ in r²SCAN) are single points on those. Each supercell's energy follows our DFT code's search for lower electronic states, magnetic ones included. The reference is a perfect supercell of 576 atoms with the same length along the line. Forces are under 0.02 eV/Å, at the k-point (¼, ¼, ¼). Charged cells have Kumagai and Oba's correction, with r²SCAN's static permittivity (a mean of 11.6), and the two cells are aligned by the potential at the atoms farthest from the cores. A charge counts only where our own test finds its carriers bound to the defect, and not spread through the cell or along a core. A carrier that only a hybrid's own relaxation would trap is missed.", "search": "At the core the learned potential PET-MAD made 65 relaxations, from unlike sites and from random leaps. At each charge of the main search another learned potential relaxed 45 starts. DFT relaxed 59 structures: the lowest of those and some sites picked for their strain or bonding, and at other charges its own lowest and some with a bond opened, and some for their likeness to the crystal's best, and some in or beside the form in which the clean core traps a pair of carriers. The perfect crystal was searched likewise, with 8 in DFT.", "known_errors": "This kind of calculation missed its small check against measurements. In Si, r²SCAN binds neutral O 44% and neutral B 90% more strongly than measured, and neutral Au 53% more weakly, though measurements average over sites. A weaker check of sites, mostly against images of nitride alloys, passed with 9 of 10: in eight cases in GaN, AlN and diamond (four from one experiment) r²SCAN puts the solute on the observed side of the core, as its size alone would, and in GaN it picks the dislocation that gathers more Al, but not the one that gathers more Mg. Binding energies in other hosts, and the charge levels, are unchecked. In 15 repeats, a cell with 1.8 times the atoms changed r²SCAN's binding by 0.025 eV (3%) on average, and by up to 0.08 eV (20%) for a charged dopant in GaAs. In 5, a longer line changed it by 0.016 eV (1%) on average. In 29 random cases, two searches from different seeds, one twice as wide and neither with exchanges of atoms, gave main values within 0.05 eV in 25. For a vacancy and an interstitial in SiC they differed by 0.6 and 0.7 eV (19 and 66%). In 6 cases the energy at some charge differed by over 0.1 eV, so the other charges and the levels are less sure. On 67 bindings in 14 semiconductors, r²SCAN in VASP differed by 0.024 eV (2%) on average, and at most by 0.18 eV (43%), for Cu in InP. That leaves out five in which VASP ended in another spin state, and those in which it gave no value. In 58 tests of r²SCAN, PBEsol and RPBE on small cells, these settings gave forces within 0.5% of those at 600 eV with the default cores.", "doubts": ["A charged defect's binding here includes the electrostatic potential of a charged line, which depends on the distance to the other core, and in a real crystal on its screening."], "charge": {"at_the_core": -1, "in_the_perfect_crystal": 1}, "by_charge": {"+1": {"r²SCAN at the core": "4 Sb at 2.82–2.90 Å, 0.0 μB", "r²SCAN in the perfect crystal": "4 Sb at 2.82 Å, 0.0 μB", "binding_eV": {"r²SCAN": -0.17, "HSE06": -0.19}}, "0": {"r²SCAN at the core": "4 Sb at 2.80–2.89 Å, 1.0 μB", "r²SCAN in the perfect crystal": "4 Sb at 2.88–2.89 Å, 1.0 μB", "binding_eV": {"r²SCAN": 0.65, "HSE06": 0.63}}, "−1": {"r²SCAN at the core": "4 Sb at 2.82–2.89 Å, 0.0 μB", "r²SCAN in the perfect crystal": "3 Sb + 3 Al at 2.84–3.23 Å, 0.0 μB", "binding_eV": {"r²SCAN": 1.93, "HSE06": 1.87}}, "−2": {"r²SCAN at the core": "4 Sb at 2.79–2.89 Å, 1.0 μB", "r²SCAN in the perfect crystal": "not calculated"}, "−3": {"r²SCAN at the core": "5 Sb at 2.89–3.44 Å, 0.0 μB", "r²SCAN in the perfect crystal": "leaves electrons in a band"}}, "by_place": {"about": "r²SCAN's binding at each unlike place that it relaxed, with the charge +1 there and in the perfect crystal. It leaves out 2 where the defect didn't hold that charge or the other dislocation changed, which may be lower.", "columns": ["x from the core's middle (Å)", "y", "the clean site's volume (% over the crystal's)", "nearest atoms", "binding (eV)"], "rows": [[-12.3, -10.3, 0.0, "4 Sb at 2.82 Å", 0.01, "between the dislocations"], [-1.1, 3.9, 3.7, "4 Sb at 2.82–2.90 Å", -0.17], [2.8, 3.8, 5.3, "4 Sb at 2.83–2.93 Å", -0.17], [2.9, 4.0, 1.2, "4 Sb at 2.83–2.86 Å", -0.18], [-2.3, -7.0, -3.5, "4 Sb at 2.78–2.80 Å", -0.18], [-1.1, 3.9, 4.9, "4 Sb at 2.85–2.88 Å", -0.19], [4.6, 0.4, 4.6, "4 Sb at 2.79–2.89 Å", -0.25], [-4.0, 0.4, 4.5, "4 Sb at 2.80–2.89 Å", -0.26], [1.1, 2.0, "4 Sb at 2.81–2.87 Å", -0.34]]}, "structures_in_r²SCAN": {"about": "Of the main states. Atoms are given in Å from the guest, with z along the line, and at the core y normal to {111}. The crystal's nearest neighbours are 2.68 Å apart. A Löwdin charge depends on its basis, and suits only a comparison of the two places.", "clean_core": {"period_ang": 8.74, "in_8.74_ang_of_line": {"rings_of_3_4_5_or_7_atoms": {"5": 4, "7": 8}, "atoms_without_their_four_usual_neighbours": {"Sb bonded to 3 Al and 1 Sb": 4}}, "shortest_and_longest_bonds_ang": {"Al–Sb": [2.61, 2.79], "Sb–Sb": [2.9, 2.9]}, "least_and_greatest_bond_angle_deg": [95, 133]}, "at_the_core": {"ang_from_the_core's_middle": 0.6, "side": "level with its middle", "clean_site's_Voronoi_volume_percent_over_the_crystal's": 2.0, "clean_site's_neighbours": {"Sb": 4}, "electron's_potential_energy_at_the_clean_site_over_the_far_atoms'_eV": -0.51, "nearest_atoms": "4 Sb at 2.82–2.89 Å", "ang_off_its_site": 1.66, "host_atoms_that_moved_over_0.3_bonds": 3, "Lowdin_charge_e": 0.12, "moment_added_to_the_cell_muB": 0.0, "charge_correction_eV": 0.06, "atoms": ["Sn 0.00 0.00 0.00", "Sb 1.21 -0.87 -2.39", "Sb 1.61 -0.86 2.20", "Sb -2.70 -0.84 -0.45", "Sb 0.59 2.81 -0.32", "Al 0.96 -3.45 1.94", "Al -3.75 0.13 1.78", "Al -0.66 3.65 1.90", "Al 0.05 0.02 4.18", "Al 0.94 -3.55 -2.47", "Al -2.80 -3.51 -0.36", "Al -0.67 3.68 -2.53", "Al 0.04 0.13 -4.54", "Al -3.73 0.16 -2.66", "Al 3.70 0.09 -2.73", "Sb -3.25 2.78 1.82", "Sb -2.50 -0.83 3.90"]}, "in_the_perfect_crystal": {"nearest_atoms": "4 Sb at 2.82 Å", "ang_off_its_site": 0.0, "host_atoms_that_moved_over_0.3_bonds": 0, "Lowdin_charge_e": 0.19, "moment_added_to_the_cell_muB": 0.0, "charge_correction_eV": 0.06, "atoms": ["Sn 0.00 0.00 0.00", "Sb 1.33 -0.94 2.30", "Sb 1.33 -0.94 -2.30", "Sb -2.66 -0.94 0.00", "Sb 0.00 2.82 0.00", "Al -0.02 0.02 -4.42", "Al -0.02 0.02 4.42", "Al -1.29 3.59 -2.23", "Al -3.82 0.02 -2.23", "Al -3.82 0.02 2.23", "Al -1.29 3.60 2.23", "Al 3.84 0.02 -2.19", "Al 3.84 0.02 2.19", "Al -2.53 -3.63 0.00", "Al 1.27 -3.63 2.19", "Al 1.27 -3.63 -2.19", "Al 2.58 3.59 0.00"]}}, "run_times": ["r²SCAN relaxation of the host alone in the dipole's cell, with a search for lower electronic states, in our DFT code (576 atoms): 659 s on 32 vCPUs (AMD EPYC).", "a search of a defect's sites and shapes, with the learned potential PET-MAD, 2 runs (576 atoms): 174 to 316 s each on 16 vCPUs (AMD EPYC 9755).", "r²SCAN relaxation of the defect in the dipole's cell, with a search for lower electronic states, in our DFT code, 59 runs (576 atoms): 36 to 270 s each on one H100.", "relaxations with a learned potential, and not DFT, 9 runs (576 atoms): 2 to 12 s each on one shared H100.", "r²SCAN relaxation of the host after the guest has left, in the dipole's cell, with a search for lower electronic states, in our DFT code, 6 runs (576 atoms): 44 to 70 s each on one H100.", "HSE06 single point of the defect in the dipole's cell, with a search for lower electronic states, in our DFT code, 4 runs (576 atoms): 64 to 75 s each on one H100.", "HSE06 single point of the host alone in the dipole's cell, with a search for lower electronic states, in our DFT code (576 atoms): 63 s on one H100.", "r²SCAN relaxation of carriers that the clean core traps, in the dipole's cell, with a search for lower electronic states, in our DFT code, 2 runs (576 atoms): 58 to 95 s each on one H100.", "HSE06 single point of carriers that the clean core traps, in the dipole's cell, with a search for lower electronic states, in our DFT code (576 atoms): 68 s on one H100.", "dielectric-dependent r²SCAN hybrid single point of the defect in the dipole's cell, with a search for lower electronic states, in our DFT code (576 atoms): 94 s on one H100.", "dielectric-dependent r²SCAN hybrid single point of the host alone in the dipole's cell, with a search for lower electronic states, in our DFT code (576 atoms): 90 s on one H100.", "r²SCAN relaxation of the host alone in the perfect supercell, with a search for lower electronic states, in our DFT code (576 atoms): 31 s on one H100.", "r²SCAN relaxation of the defect in the perfect supercell, with a search for lower electronic states, in our DFT code, 8 runs (576 atoms): 37 to 116 s each on one H100.", "HSE06 single point of the defect in the perfect supercell, with a search for lower electronic states, in our DFT code, 3 runs (576 atoms): 64 to 71 s each on one H100.", "HSE06 single point of the host alone in the perfect supercell, with a search for lower electronic states, in our DFT code (576 atoms): 67 s on one H100.", "dielectric-dependent r²SCAN hybrid single point of the defect in the perfect supercell, with a search for lower electronic states, in our DFT code (576 atoms): 93 s on one H100.", "dielectric-dependent r²SCAN hybrid single point of the host alone in the perfect supercell, with a search for lower electronic states, in our DFT code (576 atoms): 93 s on one H100."]}